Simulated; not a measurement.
{"formula": "Y6GeSb2Se3", "space_group": "C2/m", "property": "Mössbauer parameters", "of": {"nucleus": "121Sb"}, "method": {"name": "r²SCAN+rVV10", "program": "dft", "known_error": "In our tests its isomer shifts missed 16 measured ones by 0.5 mm/s on average, and its quadrupole couplings missed 83 measured ones of various elements, three of them Sb's, by 10% in the median."}, "notes": ["The parameters are for atoms at rest. Velocities are for the γ ray of 37.13 keV. The coupling is eQVzz, for the ground level's tabulated quadrupole moment Q of −543 mb (Stone, IAEA, INDC(NDS)-0833, 2021).", "The isomer shift is against InSb, from the density at the nucleus by a straight line that is fitted to the measured shifts of 16 sites. In our tests that line put InSb itself at +0.47 mm/s, and not at zero. How well it ranks similar crystals hasn't been tested.", "Spin–orbit coupling is left out, which can move the gradients at and beside Sb. In our tests it moved some heavy elements' by next to nothing, and Bi's in Bi₂Se₃ by over half."], "caution": "Some of these results are doubtful; see the notes after them.", "structure": {"cell": {"a": 18.229, "b": 4.193, "c": 8.383, "beta": 102.71}, "sites": [["Y", "4i", 0.1603, 0, 0.0737], ["Y", "4i", 0.1632, 0, 0.589], ["Y", "4i", 0.4979, 0, 0.2345], ["Ge", "2a", 0, 0, 0], ["Sb", "4i", 0.3328, 0, 0.6654], ["Se", "2c", 0, 0, 0.5], ["Se", "4i", 0.3315, 0, 0.1655]], "relaxed_in": "r²SCAN+rVV10", "starting_structure": "a calculated one from the Alexandria database"}, "values": {"sites": {"Sb": {"isomer_shift_mm_per_s": 1.66, "quadrupole_coupling_mm_per_s": -0.94, "Vzz_1e21_V_per_m2": 2.14, "asymmetry": 0.25, "Vzz_axis": "at 50° to its shortest bond (to Y)"}}}, "ground_state": {"method": "r²SCAN+rVV10", "program": "dft", "energy_above_hull_meV_per_atom": 31, "magnetic_order": "none"}, "notes_on_the_results": {"notes": ["At Sb, a coarser mesh of k-points changes the quadrupole coupling by 0.06 mm/s.", "By Löwdin's projections, Sb's valence shell holds 1.49 s and 4.00 p electrons, of which the p orbital along the axis of Vzz holds 1.34 electrons, and the two across it 1.33 each on average. These counts move charge from anions to cations, so they compare only between sites with like neighbours, and to about 0.03 electron. In our tests an imbalance of under 0.2 electron followed the gradient poorly. In a few test crystals an s electron was worth about −19 mm/s of shift, and a p electron +1."]}, "run_times": {"this_property": ["r²SCAN+rVV10 single point with electric field gradients, 2 runs (12 atoms): 20 s (288 k-points) and 33 s (648 k-points) on 16 vCPUs (AMD EPYC).", "r²SCAN+rVV10 single point (12 atoms, 288 k-points): 25 s on 16 vCPUs (AMD EPYC).", "Together these used 21 vCPU-minutes."]}}